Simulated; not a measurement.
{"material": "amorphous SiO₂/largely crystalline HfO₂ with an oxide layer of Y, at 3.6×10¹⁴ cations/cm²", "family": "thinner and thicker dipole layers between amorphous silica and largely crystalline hafnia", "design": {"dopant": "Y", "codopant": null, "share": 50, "cations": 4}, "added_cations_1e14_per_cm2": {"Y": 3.63}, "method": "Learned potentials made this structure. NEP89 quenched the two films, and PET-MAD relaxed them, and then, with every mass set to 25 u, melted the middle of the stack at 5000 K, held it at 3200 K for 4.5 ps, cooled it to 1400 K in 9 ps and then to 100 K, and relaxed it. r²SCAN at 500 eV (PAW, Γ point, dipole correction) then relaxed it for up to 12 steps, towards 0.12 eV/Å. Atoms tagged 0 stayed where the potentials put them, and those tagged 2 moved as one body. The undoped stacks' and crystalline oxides' values were calculated beforehand in the DFT code, with the same PAW files. A threshold shift is the vacuum step of a blank, which is the same stack with a layer of HfO₂, less this stack's. The blank's layer has as many cations as this one. What HSE06 adds to the blank is taken from a blank with eight. No cell was tested for whether bonds still join the silica to the hafnia.", "check_against_measurements": "At this dose the method failed its check. With La, Al and Y, mean shifts from the blank were 0.165 V off, where predicting no shift gives 0.166, though the three came out in the measured order. From the stack with no layer, which wasn't the check's zero, they were 0.05 V off. The measured values were interpolated or scaled from other doses, and the other elements and quantities are unchecked at this one. Measured with Y alone, in other stacks: −0.14 V for 0.1 nm of its oxide, and −0.22 V for 0.7 nm (Zheng et al., IEEE Transactions on Electron Devices, 2022).", "limits": "There is no silicon channel, gate metal or fixed charge, and the layer was put at the interface by hand. The potentials have no explicit long-range electrostatics. PET-MAD's energies favour large dipoles more than r²SCAN's do, so it probably exaggerates differences between layers. The slab's free faces can set its gap. The melt's height is fixed by an assumed volume for each oxide, which the added thickness mostly repeats.", "note": "This is one small glass. Its step scatters from glass to glass by 0.6 to 1.2 V, depending on the layer, so only the mean of many is a prediction. A state's shares are as the DFT code divides it among the atoms, and another division would give other shares.", "zero_of_the_shifts": "The blank only adds HfO₂ to HfO₂, which should shift nothing, yet its vacuum step lies 0.21 ± 0.05 V from that of the stack with no layer, for an unknown cause. So the zero of these shifts is unsure by about that much, and those from the blank were mostly more negative than the measured ones. This layer's mean shift is negative from the blank and positive from the stack with no layer, so the calculation doesn't show which way it moves a threshold.", "threshold_shift_of_all_cells_V": {"mean": -0.165, "standard_error": 0.071, "cells": 128, "mean_from_the_stack_with_no_layer": 0.048}, "r2SCAN": {"vacuum_step_hafnia_less_silica_eV": -1.013, "slab_gap_eV": 3.985, "highest_filled_state_shares": {"Si": 0.01, "O": 0.96, "Hf": 0.01, "Y": 0.02}, "lowest_empty_state_shares": {"Si": 0.0, "O": 0.4, "Hf": 0.6, "Y": 0.0}, "threshold_shift_V": -0.794, "largest_force_left_eV_per_angstrom": 0.074, "dopants": {"Y": {"effective_coordination_number": 4.73, "oxygen_bond_angstrom": 2.231, "share_of_its_oxygens_on_Si": 0.5, "share_of_its_oxygens_on_Hf": 0.56}}, "Si_O_Si_bridges": 42, "oxygens_on_one_Si": 12, "O_O_bonds": 0}, "structure_from_the_learned_potentials": {"cell_angstrom": [10.5, 10.5, 28.0], "elements": "Si O O Si O O Si O O O O O O O O O O O Si Si O Si O O O O Si Si O O Si O O Si Si O Si O Si Si O O O O Si Si O O O O O O O Si Si O O O Si Si Si O O Si O O O Si O O O Si O Hf Hf O Hf O O O Hf O O Hf O O O O O O Hf Hf Hf O O O O Hf O Hf Hf O O Hf Hf O O Hf O Hf Hf O Hf O Hf O Hf O O O O O Hf O O Hf O O O Hf O O O O O O O O O O O Hf O Hf O Y O Y Y Y O O O O", "tags": "1101100101110010011011110110010001000101000001111001001000110110100010101112221221122122211212112222111212211222211211112211221211212112212211121111111111", "positions_angstrom": [[5.357, 9.94, 11.167], [3.104, 6.813, 9.72], [6.627, 9.704, 5.457], [0.541, 0.293, 16.09], [7.611, 6.361, 12.331], [6.718, 4.893, 7.651], [4.509, 2.993, 8.364], [5.895, 2.902, 9.183], [7.6, 8.615, 7.749], [1.023, 9.945, 14.826], [4.254, 2.584, 16.231], [6.677, 9.579, 10.244], [5.556, 5.339, 5.314], [1.045, 4.351, 5.975], [4.17, 9.908, 9.99], [8.348, 3.036, 8.314], [1.243, 9.675, 5.588], [7.404, 4.676, 10.29], [1.872, 7.021, 10.762], [0.204, 8.68, 6.365], [5.319, 6.187, 11.088], [8.373, 0.818, 14.909], [3.236, 2.169, 13.257], [1.141, 8.476, 10.465], [4.457, 6.346, 7.434], [6.884, 0.702, 15.612], [4.136, 5.884, 12.177], [7.862, 9.688, 6.534], [9.864, 2.401, 6.278], [0.742, 5.812, 10.767], [4.021, 10.445, 8.474], [7.293, 3.114, 5.866], [2.915, 6.08, 5.341], [0.917, 2.253, 9.752], [3.371, 5.82, 8.496], [4.822, 3.277, 6.785], [7.117, 3.914, 8.895], [9.183, 9.214, 9.956], [1.555, 5.878, 6.23], [6.934, 6.131, 10.911], [3.652, 4.265, 8.914], [3.831, 10.454, 5.354], [1.917, 5.953, 7.812], [3.85, 1.557, 8.563], [6.113, 4.17, 6.312], [2.722, 3.109, 12.105], [5.075, 8.819, 12.347], [9.585, 4.7, 12.622], [5.558, 0.817, 11.932], [1.891, 1.73, 6.206], [5.171, 9.845, 7.492], [2.26, 2.399, 10.68], [8.015, 0.734, 7.023], [0.844, 2.901, 6.711], [0.193, 4.44, 11.515], [9.223, 9.119, 5.856], [2.683, 10.059, 7.638], [0.941, 3.118, 8.324], [0.238, 9.485, 9.495], [7.714, 8.697, 9.388], [2.395, 0.167, 6.152], [2.779, 6.849, 12.124], [8.606, 2.356, 14.439], [8.362, 2.306, 6.844], [0.569, 0.619, 9.606], [4.749, 7.971, 5.435], [0.517, 7.113, 5.973], [4.431, 6.442, 5.82], [7.502, 7.169, 9.823], [0.293, 8.938, 7.972], [10.322, 3.185, 10.549], [5.069, 9.499, 5.893], [8.627, 10.196, 13.77], [4.002, 2.362, 18.148], [5.776, 10.025, 16.922], [3.747, 9.175, 20.866], [4.865, 7.427, 21.155], [6.23, 0.424, 22.628], [4.995, 7.152, 19.004], [3.746, 5.68, 20.867], [4.862, 0.426, 21.153], [7.652, 5.947, 17.735], [2.392, 4.64, 14.914], [7.528, 9.169, 22.256], [3.747, 2.178, 20.865], [10.095, 7.449, 18.982], [8.998, 5.673, 20.867], [6.274, 2.17, 20.669], [8.672, 0.42, 22.678], [7.036, 7.992, 14.384], [9.37, 9.21, 18.1], [2.28, 9.174, 22.26], [0.783, 5.791, 18.484], [3.423, 3.927, 22.679], [0.733, 6.107, 16.546], [5.089, 3.8, 19.047], [8.672, 3.918, 22.677], [4.862, 3.928, 21.153], [8.677, 7.421, 22.684], [7.525, 2.169, 22.254], [5.023, 8.176, 14.24], [0.932, 9.535, 17.246], [5.27, 0.819, 18.361], [2.277, 2.176, 22.255], [1.012, 7.987, 15.46], [0.981, 3.926, 22.629], [8.999, 9.169, 20.866], [2.236, 9.46, 18.842], [5.655, 7.865, 16.37], [10.116, 7.421, 21.158], [10.112, 3.921, 21.154], [1.028, 9.164, 20.676], [7.527, 5.67, 22.256], [3.033, 7.68, 15.421], [3.864, 7.273, 17.233], [3.429, 7.428, 22.686], [0.865, 2.303, 18.539], [9.491, 8.149, 16.293], [10.169, 0.399, 19.019], [0.19, 7.168, 13.906], [6.276, 9.167, 20.672], [6.235, 7.421, 22.629], [4.233, 4.334, 15.203], [2.297, 3.652, 18.329], [6.231, 3.924, 22.627], [2.277, 5.676, 22.259], [1.041, 1.721, 16.588], [1.024, 2.17, 20.671], [10.281, 4.008, 18.956], [7.751, 7.144, 16.153], [6.275, 5.671, 20.671], [2.511, 0.933, 18.795], [1.025, 5.67, 20.673], [4.741, 5.419, 16.873], [8.482, 5.623, 15.086], [3.423, 0.427, 22.678], [8.996, 2.168, 20.863], [4.712, 9.966, 15.091], [0.986, 7.42, 22.634], [0.981, 0.426, 22.629], [3.842, 9.263, 17.737], [6.005, 5.525, 18.598], [2.256, 7.298, 18.523], [10.113, 0.42, 21.154], [3.765, 4.342, 11.855], [7.693, 4.25, 13.634], [4.685, 6.105, 13.715], [8.773, 8.158, 13.12], [0.348, 4.945, 14.551], [5.102, 1.367, 13.952], [7.477, 9.141, 17.68], [5.714, 3.52, 14.087], [1.355, 3.92, 12.556], [9.4, 0.368, 16.217]]}, "structure_after_r2SCAN": {"cell_angstrom": [10.5, 10.5, 28.0], "elements": "Si O O Si O O Si O O O O O O O O O O O Si Si O Si O O O O Si Si O O Si O O Si Si O Si O Si Si O O O O Si Si O O O O O O O Si Si O O O Si Si Si O O Si O O O Si O O O Si O Hf Hf O Hf O O O Hf O O Hf O O O O O O Hf Hf Hf O O O O Hf O Hf Hf O O Hf Hf O O Hf O Hf Hf O Hf O Hf O Hf O O O O O Hf O O Hf O O O Hf O O O O O O O O O O O Hf O Hf O Y O Y Y Y O O O O", "tags": "1101100101110010011011110110010001000101000001111001001000110110100010101112221221122122211212112222111212211222211211112211221211212112212211121111111111", "positions_angstrom": [[5.356, 9.984, 11.107], [3.115, 6.862, 9.681], [6.627, 9.704, 5.457], [0.592, 0.545, 15.804], [7.582, 6.485, 12.245], [6.718, 4.893, 7.651], [4.509, 2.993, 8.364], [5.895, 2.906, 9.182], [7.6, 8.615, 7.749], [1.026, 10.206, 14.517], [4.347, 2.69, 16.072], [6.711, 9.615, 10.231], [5.556, 5.339, 5.314], [1.045, 4.351, 5.975], [4.161, 9.894, 9.967], [8.348, 3.036, 8.314], [1.243, 9.675, 5.588], [7.401, 4.695, 10.281], [1.875, 7.053, 10.713], [0.204, 8.68, 6.365], [5.294, 6.189, 10.994], [8.369, 1.008, 14.742], [3.212, 2.265, 13.243], [1.148, 8.512, 10.454], [4.457, 6.346, 7.434], [6.907, 0.899, 15.489], [4.127, 5.936, 12.112], [7.862, 9.688, 6.534], [9.864, 2.401, 6.278], [0.774, 5.828, 10.64], [4.021, 10.445, 8.474], [7.293, 3.114, 5.866], [2.915, 6.08, 5.341], [0.891, 2.258, 9.746], [3.371, 5.82, 8.496], [4.822, 3.277, 6.785], [7.117, 3.914, 8.895], [9.185, 9.179, 9.983], [1.555, 5.878, 6.23], [6.907, 6.164, 10.85], [3.652, 4.265, 8.914], [3.831, 10.454, 5.354], [1.917, 5.953, 7.812], [3.85, 1.557, 8.563], [6.113, 4.17, 6.312], [2.684, 3.17, 12.073], [5.07, 8.839, 12.225], [9.576, 4.866, 12.479], [5.538, 0.877, 11.836], [1.891, 1.73, 6.206], [5.171, 9.845, 7.492], [2.232, 2.406, 10.671], [8.015, 0.734, 7.023], [0.844, 2.901, 6.711], [0.175, 4.492, 11.41], [9.223, 9.119, 5.856], [2.683, 10.059, 7.638], [0.941, 3.118, 8.324], [0.233, 9.493, 9.488], [7.706, 8.701, 9.371], [2.395, 0.167, 6.152], [2.759, 6.884, 12.081], [8.61, 2.536, 14.278], [8.362, 2.306, 6.844], [0.529, 0.628, 9.591], [4.749, 7.971, 5.435], [0.517, 7.113, 5.973], [4.431, 6.442, 5.82], [7.462, 7.169, 9.733], [0.293, 8.938, 7.972], [10.286, 3.195, 10.513], [5.069, 9.499, 5.893], [8.584, 10.404, 13.578], [4.09, 2.559, 17.996], [5.789, 10.2, 16.788], [3.826, 9.458, 20.574], [4.943, 7.71, 20.862], [6.308, 0.707, 22.335], [5.036, 7.406, 18.73], [3.824, 5.963, 20.574], [4.941, 0.709, 20.86], [7.755, 6.215, 17.548], [2.396, 4.801, 14.774], [7.607, 9.452, 21.963], [3.826, 2.461, 20.572], [10.134, 7.764, 18.694], [9.076, 5.956, 20.574], [6.352, 2.453, 20.376], [8.751, 0.703, 22.385], [7.092, 8.162, 14.186], [9.413, 9.532, 17.802], [2.358, 9.457, 21.967], [0.743, 6.126, 18.219], [3.502, 4.21, 22.386], [0.786, 6.408, 16.277], [5.19, 4.059, 18.774], [8.751, 4.201, 22.384], [4.941, 4.211, 20.86], [8.756, 7.704, 22.391], [7.603, 2.452, 21.961], [5.051, 8.299, 14.128], [1.0, 9.796, 16.945], [5.276, 0.938, 18.314], [2.355, 2.459, 21.962], [1.033, 8.253, 15.156], [1.059, 4.209, 22.336], [9.078, 9.452, 20.574], [2.278, 9.71, 18.562], [5.709, 8.034, 16.199], [10.195, 7.704, 20.866], [10.191, 4.204, 20.861], [1.106, 9.448, 20.383], [7.606, 5.953, 21.963], [3.062, 7.9, 15.174], [3.858, 7.453, 17.004], [3.507, 7.711, 22.393], [0.936, 2.563, 18.244], [9.547, 8.398, 16.037], [10.248, 0.685, 18.732], [0.162, 7.426, 13.634], [6.354, 9.45, 20.379], [6.314, 7.704, 22.336], [4.229, 4.448, 15.049], [2.431, 3.818, 18.072], [6.309, 4.207, 22.334], [2.355, 5.959, 21.966], [1.068, 1.98, 16.289], [1.102, 2.453, 20.378], [10.372, 4.284, 18.652], [7.838, 7.363, 15.93], [6.354, 5.954, 20.378], [2.549, 1.159, 18.524], [1.104, 5.953, 20.38], [4.776, 5.624, 16.628], [8.56, 5.78, 14.953], [3.502, 0.71, 22.385], [9.075, 2.452, 20.57], [4.781, 10.112, 14.922], [1.064, 7.704, 22.342], [1.06, 0.709, 22.336], [3.863, 9.455, 17.451], [6.071, 5.792, 18.323], [2.287, 7.53, 18.293], [10.192, 0.703, 20.861], [3.724, 4.398, 11.807], [7.699, 4.412, 13.523], [4.716, 6.197, 13.619], [8.744, 8.406, 12.828], [0.356, 5.185, 14.37], [5.132, 1.512, 13.844], [7.522, 9.372, 17.46], [5.727, 3.662, 13.923], [1.31, 3.98, 12.481], [9.445, 0.569, 16.007]]}, "run_times": ["melt and quench of 2 cells with the learned potential PET-MAD, 64 runs (154 atoms): 2,004 to 4,438 s each on 4 vCPUs (AMD EPYC, Intel Xeon).", "r²SCAN relaxation, 128 runs (154 atoms): 98 to 738 s each on 16 vCPUs (AMD EPYC, Intel Xeon).", "HSE06 single point, 4 runs (154 atoms): 364 to 607 s each on 16 vCPUs (AMD EPYC)."]}